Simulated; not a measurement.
{"formula": "Ba2SrCaO4", "space_group": "P2/m", "property": "relaxed structure and formation energy", "method": {"name": "r²SCAN", "program": "dft", "known_error": "On oxides and halides in our tests, it missed measured formation enthalpies by 0.07 eV per atom and volumes by 1% on average. Its competing phases and elements may have used any of our builds. Put on one zero, their energies agreed within 0.13 meV per atom in nine of ten, but about one magnetic run in fifty ended in another state."}, "notes": ["A learned potential took the relaxation's first steps, and DFT finished it. No distortion of lower symmetry was looked for, except any that an order of spins or orbitals brings, so the crystal may be unstable against one.", "The hull is built from a list of measured and predicted phases of these elements, in the same method. Most of those were relaxed by a learned potential and then loosely by DFT, which in a few left the potential's cell as it was.", "A label such as Ba1 counts that element's sites, in the structure's order.", "The formation energy is relative to bcc Ba, fcc Sr (ferromagnetic in r²SCAN, unlike the real metal; the moments lower that metal by about 8 meV per Sr atom), fcc Ca and O₂ molecules.", "Our list of phases has no other structure of this formula, so none was compared.", "The gap in r²SCAN is typically 20 to 30% too narrow, by our tests."], "structure": {"cell": {"a": 6.422, "b": 3.712, "c": 6.491, "beta": 109.21}, "sites": [["Ba", "1a", 0, 0, 0], ["Ba", "1e", 0.5, 0.5, 0], ["Sr", "1f", 0, 0.5, 0.5], ["Ca", "1g", 0.5, 0, 0.5], ["O", "2m", 0.2499, 0, 0.7283], ["O", "2n", 0.2635, 0.5, 0.2737]], "relaxed_in": "r²SCAN", "before_relaxation": {"source": "a calculated one from the Alexandria database", "space_group": "P2/m", "cell": {"a": 6.502, "b": 3.762, "c": 6.549, "beta": 109.23}, "sites": [["Ba", "1a", 0, 0, 0], ["Ba", "1e", 0.5, 0.5, 0], ["Sr", "1f", 0, 0.5, 0.5], ["Ca", "1g", 0.5, 0, 0.5], ["O", "2m", 0.2495, 0, 0.7281], ["O", "2n", 0.2632, 0.5, 0.2737]]}}, "values": {"formation_energy_eV_per_atom": -2.856, "energy_above_hull_meV_per_atom": 72, "cohesive_energy_eV_per_atom": 5.27, "band_gap_eV": 2.78, "gap_is_direct": true, "least_direct_gap_eV": 2.78, "density_g_per_cm3": 5.3, "volume_Å3_per_atom": 18.27, "magnetic_order": "none", "dimensions_of_bonding": 3, "is_polar": false, "nearest_neighbours_Å": {"Ca–O": 2.52, "Sr–O": 2.58, "Ba–O": 2.69}, "neighbours": {"Ba1": "6 O (4 at 2.74 and 2 at 2.75 Å) [BaO₆ octahedron, angles 85 to 95°]", "Ba2": "6 O (2 at 2.69 and 4 at 2.70 Å) [BaO₆ octahedron, angles 85 to 95°]", "Sr": "6 O at 2.58 Å [SrO₆ octahedron, angles 86 to 94°]", "Ca": "6 O (2 at 2.52 and 4 at 2.54 Å) [CaO₆ octahedron, angles 86 to 94°]", "O1": "1 Ca at 2.52 Å, 2 Sr at 2.58 Å and 3 Ba (2 at 2.70 and 1 at 2.75 Å)", "O2": "2 Ca at 2.54 Å, 1 Sr at 2.58 Å and 3 Ba (1 at 2.69 and 2 at 2.74 Å)"}, "shortest_distances_of_other_pairs_Å": {"Ba–Ba": 3.71, "Sr–Ca": 3.71, "Sr–Sr": 3.71, "Ca–Ca": 3.71, "Ba–Sr": 3.74, "Ba–Ca": 3.74}, "lowest_mixture_of_other_formulas": [{"formula": "BaO", "space_group": "Fm-3m", "share_of_atoms": 0.5, "formation_energy_eV_per_atom": -2.759, "structure_is_from": "the Materials Project"}, {"formula": "CaO", "space_group": "Fm-3m", "share_of_atoms": 0.25, "formation_energy_eV_per_atom": -3.219, "structure_is_from": "the Materials Project"}, {"formula": "SrO", "space_group": "Fm-3m", "share_of_atoms": 0.25, "formation_energy_eV_per_atom": -2.976, "structure_is_from": "the Materials Project"}], "energy_above_that_mixture_meV_per_atom": 72}, "notes_on_the_results": {"notes": ["Through its 6 O, Ba1 shares edges with 6 Ba, 4 Sr and 2 Ca, and corners with 6 Ca. Through its 6 O, Ba2 shares edges with 6 Ba, 2 Sr and 4 Ca, and corners with 6 Sr. Through its 6 O, Sr shares edges with 6 Ba, 2 Sr and 4 Ca, and corners with 6 Ba. Through its 6 O, Ca shares edges with 6 Ba, 4 Sr and 2 Ca, and corners with 6 Ba.", "No moments survive from a start with parallel spins.", "The band gap is direct, at the zone-boundary point k = (0.5, 0.5, −0.5). Here k is in the reciprocal axes of the conventional cell."]}, "run_times": {"relaxation_and_ground_state": ["The learned potential PET-MAD, first guess at the structure, which DFT may not use (8 atoms): 17 s on 4 vCPUs (AMD EPYC).", "r²SCAN single point, 2 runs (8 atoms): 10 s (54 k-points, spin-polarised) and 15 s (250 k-points) on 4 vCPUs (AMD EPYC).", "r²SCAN relaxation (8 atoms, 54 k-points, 4 steps): 11 s on 4 vCPUs (AMD EPYC).", "r²SCAN single point with band energies, 2 runs (8 atoms, 54 k-points): 8 s (bands at 16 k-points) and 17 s (bands at 128 k-points) on 4 vCPUs (AMD EPYC).", "Together these used 5.2 vCPU-minutes."]}}